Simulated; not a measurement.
{"formula": "SrY3Fe4O12", "space_group": "Pm", "property": "orbital make-up of the electronic states", "method": {"name": "r²SCAN+U (U = 2.5 eV on Fe), with Löwdin's projections of the states", "program": "our DFT code", "known_error": "In our tests on eleven compounds of Cr to Ni, VASP's U, which acts on other orbitals than our DFT code's, gave the d states 1 to 9 points more of the valence edge, in one made the lowest empty state another band's, and moved the d states' centre up by up to 0.4 eV and the anion's p down by up to 0.6 in the five where those were compared, while another choice of orbitals often changes a share by 10 to 60% of itself."}, "notes": ["Our DFT code projects the states on free atoms' orbitals, made orthogonal by Löwdin's method, and our own script averages over energy, so counts and shares are approximate.", "A shell's centre is the mean energy of the middle 80% of its filled states, over all its element's atoms, and its marks are the means around their 10% and 90% points. Its count includes its share of the bonds, so a formally empty shell has one too.", "What a shell has below the lowest energy that is counted, as in the 2s bands of N, O and F, is left out, so its count can be short.", "Energies are from the Fermi level, and states are counted down to −12 eV. A shell may have gaps between its marks, so its centre is a mean and needn't be a level. Weight in a distant band can pull a mark far out, and the centre too.", "The U lowers the filled states of the shell that it acts on and raises the empty ones, so these figures depend on its size.", "Densities of states are of both spins, and are converged to about 5%, except beside narrow peaks and in dips. Those at the Fermi level are averaged over about 0.1 eV, so beside a steep edge they take in its tail.", "The rest of the states lies in shells that aren't named, such as most elements' outer s, or in no orbital, as between the atoms. Most metals' empty p shells aren't projected on, so their neighbours' counts and shares take in part of that weight.", "The empty d shell of Sr is projected on for the shares, and not for the counts.", "The d shells of Sr and Y are wide enough to take in part of the neighbours' states, so their weight in the filled states and at the Fermi level can be too high.", "The remaining notes are on the crystal's structure and ground state.", "r²SCAN+U can choose the wrong magnetic order, or give one to a crystal that really has none."], "caution": "The crystal's structure or ground state is in some doubt; see the notes after the results.", "values": {"filled_shells": {"Y 4d": {"electrons_per_atom": 1.2, "centre_eV": -3.41, "lower_mark_eV": -5.7, "upper_mark_eV": -1.7}, "Fe 3d": {"electrons_per_atom": 5.7, "centre_eV": -5.93, "lower_mark_eV": -7.1, "upper_mark_eV": -2.0}, "O 2p": {"electrons_per_atom": 5.1, "centre_eV": -2.87, "lower_mark_eV": -5.5, "upper_mark_eV": -1.2}}, "states_at_the_fermi_level_per_eV_per_atom": 0.14, "mean_states_per_eV_per_atom_in_ranges_from_the_fermi_level": {"−1.5 to 0 eV": 0.42, "−0.3 to 0 eV": 0.13, "0 to 0.3 eV": 0.15, "0 to 1.5 eV": 0.033}, "shares_at_the_fermi_level_percent": {"O 2p": 68, "Fe 3d": 27, "Y 4d": 1, "the rest": 4}, "states_at_the_fermi_level_per_eV_per_atom_of_its_element": {"Sr 4d": 0.009, "Y 4d": 0.013, "Fe 3d": 0.19, "O 2p": 0.16}}, "structure": {"cell": {"a": 5.358, "b": 7.577, "c": 5.602, "beta": 90.15}, "sites": [["Sr", "1a", -0.0001, 0, 0.0005], ["Y", "1a", 0.4733, 0, 0.5187], ["Y", "1b", 0.5074, 0.5, 0.3908], ["Y", "1b", 0.9731, 0.5, 0.8819], ["Fe", "2c", 0.4858, 0.2512, 0.9558], ["Fe", "2c", 0.9933, 0.2506, 0.448], ["O", "1a", 0.5564, 0, 0.9178], ["O", "1a", 0.8875, 0, 0.4395], ["O", "1b", 0.0925, 0.5, 0.4799], ["O", "1b", 0.3825, 0.5, 0.9934], ["O", "2c", 0.2004, 0.2149, 0.7427], ["O", "2c", 0.3064, 0.205, 0.2668], ["O", "2c", 0.6971, 0.3072, 0.6566], ["O", "2c", 0.7899, 0.3102, 0.1532]], "relaxed_in": "r²SCAN+U (U = 2.5 eV on Fe)", "starting_structure": "a guess, made by putting other elements into another crystal's structure, and relaxing or resizing it with learned potentials"}, "ground_state": {"method": "r²SCAN+U", "program": "our DFT code", "energy_above_hull_meV_per_atom": 27, "magnetic_order": "ferrimagnetic", "kind_of_order_is_decided_in_this_method": false}, "notes_on_the_results": {"notes": ["Within 1.5 eV of the Fermi level the density of states, per eV and atom and averaged over about 0.1 eV, is highest (1.03) at the lower end of that range. Within 1.5 eV of the Fermi level it is lowest (0.000) at +1.20 eV.", "The remaining notes are on the crystal's structure and ground state.", "Its opposed Fe moments are equal, as in an antiferromagnet, and it counts as ferrimagnetic only because no symmetry relates their sites.", "The electrons with a U may settle in several states, and this is the lowest that a search found in this cell.", "The ground state's Fermi level lies about 0.4 eV below a gap of about 1.6 eV, with 1 hole between them for every 20 atoms. A functional without exact exchange, or a high symmetry, can spread out a carrier that the real crystal traps.", "The crystal comes out as a metal with its U, which suits insulators: a U favours moments, and an order of charges or orbitals that would open a gap can be missed."]}, "run_times": {"this_property": ["Our DFT code, r²SCAN+U single point with density of states, 2 runs (20 atoms, 245 k-points, 1,296-point k-mesh for the density of states, spin-polarised): 4.7 to 5.2 min each on 16 vCPUs (AMD EPYC).", "Of these, the runs added for the analysis of the shells (methods run: r²SCAN+U) used 75 vCPU-minutes.", "Of these, the runs added for the analysis of the Fermi level (methods run: r²SCAN+U) used 83 vCPU-minutes.", "A calculation may also rest on runs that weren't added for it."]}}